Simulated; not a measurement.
{"formula": "NaCe3Br8", "space_group": "R-3m", "property": "magnetic ground state among collinear orders", "method": {"name": "r²SCAN+U (U = 1 eV on Ce)", "program": "dft", "known_error": "On oxides and halides of Ce and uranium we have tested it on only two measured magnets, which are too few to give its error. Its competing phases and elements may have used any of our builds. Put on one zero, their energies agreed within 0.13 meV per atom in nine of ten, but about one magnetic run in fifty ended in another state."}, "notes": ["The moments are spins alone, and a site's is that within a sphere whose radius is about 0.4 of its atom's shortest bond.", "The polarisation is averaged over about 0.1 eV.", "The electrons with a U may settle in several states, and this is the lowest that a search found in this cell. The moment on Ce is the spin alone, without the orbital moment, which opposes the spin and is usually larger."], "caution": "Some of these results are doubtful; see the notes after them.", "structure": {"cell": {"a": 8.429, "c": 21.161}, "sites": [["Na", "3a", 0, 0, 0], ["Ce", "9d", 0.5, 0, 0.5], ["Br", "6c", 0, 0, 0.2556], ["Br", "18h", 0.1659, 0.8341, 0.0838]], "relaxed_in": "r²SCAN+U (U = 1 eV on Ce)", "starting_structure": "a calculated one from the Alexandria database"}, "values": {"magnetic_order": "ferromagnetic", "kind_of_order_is_decided_in_this_method": false, "net_moment_μB_per_formula_unit": 5.0, "magnetisation_T": 0.13, "site_moments_μB": {"Ce": 1.38}, "spin_polarisation_at_fermi_level_percent": 100, "whole_band_gap_of_the_insulating_spin_eV": 4.51, "list_of_orders": [{"order": "parallel spins", "energy_meV_per_magnetic_atom": 0}, {"order": "spins opposed in none of the Ce–Ce pairs at 4.21 Å, none at 7.30 Å and all at 7.46 Å", "energy_meV_per_magnetic_atom": 1.3}, {"order": "spins opposed in 1/3 of the Ce–Ce pairs at 4.21 Å, 2/3 at 7.30 Å and 5/6 at 7.46 Å", "energy_meV_per_magnetic_atom": 30}, {"order": "spins opposed in 2/3 of the Ce–Ce pairs at 4.21 Å, 1/3 at 7.30 Å and 1/3 at 7.46 Å", "energy_meV_per_magnetic_atom": 44}]}, "ground_state": {"method": "r²SCAN+U", "program": "dft", "energy_above_hull_meV_per_atom": 70}, "notes_on_the_results": {"notes": ["By their coarse meshes of k-points, the list's energies can be several meV off.", "The magnetic order is undecided, since the lowest states are too close to rank with confidence. One of them has opposed spins and no net moment, and the values are for another.", "This is the lowest state found from eight collinear starts. The list's distances and energies, per Ce, are from rougher runs with fewer k-points, on the structure relaxed from parallel spins. With the full k-points, and relaxed only where that promised a gain, the best other state lies 1.7 meV per Ce higher. The list leaves out further states, from +51 up.", "It is a half-metal, with its gap in the minority spin.", "The crystal comes out as a metal with its U, which suits insulators: a U favours moments, and an order of charges or orbitals that would open a gap can be missed."]}}